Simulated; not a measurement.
{"formula": "ZnO", "space_group": "P6_3mc", "property": "point defect", "of": {"defect": "Cl on O's site"}, "method": {"name": "r²SCAN supercell at one k-point, searched from several starting structures in PBEsol, relaxed in VASP, given its energies by single points in our DFT code, corrected for its size, and set against HSE06's band edges, with VASP's changes of energy in a larger supercell of 140 atoms", "program": "VASP 6.6.1 for the supercells' structures, with our DFT code for their energies, our DFT code for the band edges and the permittivity, and pydefect 0.10.1 for the correction", "known_error": "Twenty donors' levels were 0.15 eV from measured ones on average, but the seven deeper than 0.1 eV were 0.4 off and the worst 1.4; formation energies were 0.5 eV off for Schottky and Frenkel pairs, nearly all in halides, and a like calculation of neutral oxygen vacancies was 0.8 eV off; those tests had no larger supercell. All those tests but the oxygen vacancies' had VASP's energies for the supercells, and not our DFT code's. The cells weren't relaxed again in our DFT code, which would usually change the energies only slightly."}, "notes": ["Charges from +1 to −1 were calculated, in a supercell of 72 atoms whose images lie 9.7 Å apart. There, at one mean-value k-point, away from Γ, VASP relaxed nine defect structures with PBEsol, and then, with r²SCAN, the best at each charge that the defect held. A relaxation stops, often at its first step in the second functional, once it is predicted to gain under 4 meV more in the first or 8 meV in the second, and that gain is counted. One that runs out of steps may have up to 50 meV left. The size correction (after Kumagai and Oba) uses a static permittivity of 8.8 to 9.7 by axis.", "The remaining notes are on the crystal's structure and ground state.", "The gap of an oxide of Zn, Cd, In or tetravalent Sn in r²SCAN is often half the real one."], "caution": "Some of these results are doubtful; see the notes after them.", "structure": {"cell": {"a": 3.235, "c": 5.212}, "sites": [["Zn", "2b", "1/3", "2/3", 0], ["O", "2b", "1/3", "2/3", 0.3795]], "relaxed_in": "r²SCAN", "starting_structure": "a measured one from the Crystallography Open Database"}, "values": {"host_band_gap_eV": 2.53, "stable_charges": [1, 0], "further_charges_may_be_stable": true, "transition_levels": [{"charges": "+1/0", "above_valence_band_eV": 2.49, "below_conduction_band_eV": 0.03, "kind": "shallow donor"}], "formation_energy_with_fermi_level_at_valence_band_top_eV": {"+1": -1.76, "0": 0.73}, "formation_energy_with_fermi_level_in_mid_gap_eV": -0.5, "growth_for_these_energies": {"favours_the_defect": "most", "chemical_potentials_from_elements_at_0_K_eV": {"Cl": -2.07, "O": -3.27}, "in_equilibrium_with": ["elemental Zn", "solid ZnCl₂ from the Materials Project"]}}, "ground_state": {"method": "r²SCAN", "program": "our DFT code", "energy_above_hull_meV_per_atom": 0, "magnetic_order": "none"}, "notes_on_the_results": {"notes": ["Aligned by the mean electrostatic potential, HSE06's valence-band top lies 0.92 eV below r²SCAN's, and its conduction-band bottom 0.38 eV above r²SCAN's, whose gap is 1.23 eV with the supercell's settings. Unless it is said below, a deep level stays put while those edges move, so its depth changes by that edge's shift.", "The formation energies and levels are from single points in our DFT code with r²SCAN, at the same k-point, on the structures that VASP relaxed: the perfect cell's and the defect's at a charge of +1. The elements' energies are our DFT code's too, as the chemical potentials are. The structures, the spins, the orbitals that decide which states count, the band masses and the changes in the larger supercell are VASP's. So are r²SCAN's own gap and band edges above.", "With r²SCAN, VASP also relaxed the states that are stable or nearly so in a larger supercell, of 140 atoms whose images lie 12.4 Å apart, and corrected them likewise. That changed their energies by −0.11 eV at +1. The results include those changes, while the structures and any other state's energy are the first cell's. Counting from the valence-band top, the first cell alone gave (+1/0) shallow, about 0.034 eV from the conduction-band bottom by a hydrogen-like model. A still larger cell might move the formation energy by up to as much again, either way.", "The level (+1/0) is shallow: no deeper state of its electron was found by a search that began in PBEsol, and a hydrogen-like model with a calculated band mass of 0.2 free-electron masses binds it by roughly 0.034 eV.", "At a charge of +1, it has 4 Zn at 2.34 to 2.37 Å, where O had 4 Zn at 1.97 Å.", "At a charge of −1 each of the search's usual starting structures that settled in PBEsol left the extra electrons in its conduction band, which lies too low, or just below it, in an orbital that reaches far from the defect. In the perfect supercell, the best of nine other k-points puts the lowest empty level 1.32 eV higher than the usual one does. So four distorted starting structures were relaxed again at that k-point, whose total energies can't be set against the usual one's. None gave a settled structure with those electrons localised below the usual k-point's conduction band. A DX centre isn't ruled out.", "Cl₂ and O₂ are taken as no richer than at 1000 K and 1 bar, and all else is at 0 K. With the Fermi level less than 1.76 eV above the valence-band top its energy is below zero, so it would form until it had pushed the Fermi level back.", "Only the nearest neighbours are listed, so longer bonds may be left out. HSE06 often makes so wide a gap too narrow, by a few tenths of an eV or, in the widest, by over 2 eV, so levels may lie further from one edge or both than is given, and one just inside the true gap may be missed. The edges' error also passes into the formation energies of charged states, and of those with a shallow or localised carrier."]}, "run_times": {"this_property": ["Our DFT code, r²SCAN single point, 3 runs: from 4 s (4 atoms, 245 k-points) to 40 s (72 atoms, 1 k-point, charged cell) on 4 vCPUs (Intel Xeon), summing to 60 s.", "Our DFT code, HSE06 single point with band energies (4 atoms, 405 k-points, bands at 1 k-point): 16 s on 16 vCPUs (AMD EPYC).", "Our DFT code, r²SCAN single point with band energies (4 atoms, 486 k-points, bands at 4 k-points): 6 s on 4 vCPUs (Intel Xeon Platinum 8488C).", "Our DFT code, r²SCAN DFPT Γ-point phonons, permittivity and Born charges with their ground state (4 atoms, 600 k-points, 600-point k-mesh for the density and further k-points of its own for the field's response): 44 s on 4 vCPUs (Intel Xeon).", "pydefect, finite-size charge corrections, 9 runs: 2 to 4 s each on 4 vCPUs (Intel Xeon), summing to 22 s.", "Its runs, timed or not, include those on the perfect crystal, and any on an element, but not those behind its hull of competing phases."]}}